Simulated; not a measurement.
{"formula": "SiB3", "space_group": "Imma", "property": "dielectric response", "method": {"name": "r²SCAN perturbation theory, at 0 K", "program": "dft", "known_error": "In our tests against measurements, in r²SCAN, electronic permittivities of main-group and closed-shell compounds were typically 4% too high (65 crystals), and static ones under 20 were 4% off (85, mostly measured at room temperature)."}, "notes": ["The indices and the reflectance, at normal incidence, hold well below the gap and above the vibrations, and the polarisability is by Clausius and Mossotti's relation. A single permittivity is a mean over directions, and the single index and the reflectance follow from the mean electronic permittivity. The principal indices are listed lowest first, and the birefringence is their spread.", "Tensors have x along a and y in the plane of a and b, and a Born tensor is that of the atom at its site's listed position, with a row for each direction of the field. An element's sites are numbered in the structure's order.", "The listed frequencies are harmonic, at Γ and transverse, with each degenerate set given once. Stability away from Γ wasn't calculated.", "The remaining notes are on the crystal's structure and ground state.", "The gap in r²SCAN is typically 20 to 30% too narrow, by our tests."], "structure": {"cell": {"a": 8.364, "b": 12.555, "c": 6.205}, "sites": [["Si", "8h", 0, 0.1546, 0.0025], ["Si", "8i", 0.2315, 0.25, 0.5637], ["B", "8h", 0, 0.0691, 0.7287], ["B", "8h", 0, 0.0744, 0.2764], ["B", "16j", 0.1107, 0.1126, 0.5027], ["B", "16j", 0.1749, 0.0016, 0.3447]], "relaxed_in": "r²SCAN", "starting_structure": "a calculated one from the Materials Project"}, "values": {"static_permittivity": 12.0, "electronic_permittivity": 10.4, "ionic_permittivity": 1.6, "refractive_index": 3.22, "principal_refractive_indices": [2.916, 3.269, 3.448], "birefringence": 0.532, "reflectance_below_the_gap": 0.277, "electronic_polarisability_Å3_per_formula_unit": 7.36, "static_permittivity_tensor": [[15.3, 0, 0], [0, 11.6, 0], [0, 0, 8.94]], "electronic_permittivity_tensor": [[11.9, 0, 0], [0, 10.7, 0], [0, 0, 8.5]], "born_charges_e": [{"site": "Si1", "mean": 1.65, "tensor": [[2.35, 0, 0], [0, 1.7, -0.55], [0, -0.54, 0.9]]}, {"site": "Si2", "mean": 0.26, "tensor": [[0.38, 0, -0.6], [0, -0.27, 0], [0.07, 0, 0.66]]}, {"site": "B1", "mean": -0.73, "tensor": [[-1.19, 0, 0], [0, -0.64, 0.5], [0, 0.22, -0.35]]}, {"site": "B2", "mean": -0.52, "tensor": [[-1.06, 0, 0], [0, -0.46, -0.5], [0, -0.31, -0.04]]}, {"site": "B3", "mean": -0.17, "tensor": [[-0.27, 1.45, 0.28], [0, 0.25, 0.25], [0.02, 0.13, -0.47]]}, {"site": "B4", "mean": -0.16, "tensor": [[0.03, -0.1, -0.47], [0.08, -0.41, 0.02], [-0.19, 0.05, -0.11]]}], "infrared_active_frequencies_cm-1": [201, 230, 235, 244, 292, 293, 345, 415, 457, 458, 461, 511, 530, 540, 555, 570, 594, 629, 632, 723, 740, 766, 771, 803, 806, 815, 873, 876, 882, 911, 925, 937, 984, 987, 1080], "permittivity_that_each_adds": [0.39, 0.0, 0.0, 0.07, 0.6, 0.2, 0.01, 0.0, 0.05, 0.02, 0.0, 0.01, 0.06, 0.01, 0.0, 0.0, 0.0, 0.0, 0.0, 0.01, 0.0, 0.0, 0.01, 0.0, 0.0, 0.0, 0.01, 0.02, 0.0, 0.11, 0.01, 0.0, 0.0, 0.0, 0.0], "other_optical_frequencies_cm-1": [184, 189, 220, 254, 260, 265, 284, 302, 316, 322, 346, 351, 366, 381, 407, 438, 446, 456, 459, 478, 497, 530, 530, 557, 584, 587, 631, 637, 654, 657, 690, 704, 706, 716, 738, 739, 743, 746, 755, 766, 777, 779, 796, 803, 853, 884, 885, 892, 906, 910, 913, 917, 931, 979, 988, 1050, 1057, 1067], "highest_polar_longitudinal_frequency_cm-1": 1080}, "ground_state": {"method": "r²SCAN", "program": "dft", "energy_above_hull_meV_per_atom": 0, "magnetic_order": "none"}, "notes_on_the_results": {"notes": ["Of the 1.60 that the ions add to the mean permittivity, 0.60 comes from the vibration at 292 cm⁻¹ (kinetic energy 68% Si and 32% B), 0.39 from that at 201 cm⁻¹ (95% Si) and 0.20 from that at 293 cm⁻¹ (91% Si). The polar vibrations' mean frequency, weighted by what each adds and taken over inverse squares, is 275 cm⁻¹.", "The lowest optical vibration's kinetic energy is 97% Si, and the highest one's 100% B.", "The structure's symmetry forbids piezoelectricity."]}, "run_times": {"this_property": ["r²SCAN DFPT Γ-point phonons, permittivity and Born charges with their ground state (32 atoms, 72 k-points, 192-point k-mesh for the field's response in a reduced basis): 5.1 min on 16 vCPUs (AMD EPYC)."]}}